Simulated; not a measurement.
{"formula": "Cr2CoPd9", "space_group": "P4/mmm", "property": "magnetic ground state among collinear orders", "method": {"name": "r²SCAN", "program": "dft", "known_error": "On metals of V to Ni other than oxides and halides in our tests, it told rightly whether a magnet has a net moment or is an antiferromagnet in 82 of 96, made strong magnets' net moments 14% too large on average, and gave moments to 13 of 22 that have no magnetic order. Its competing phases and elements may have used any of our builds. Put on one zero, their energies agreed within 0.13 meV per atom in nine of ten, but about one magnetic run in fifty ended in another state."}, "notes": ["The moments are spins alone, and a site's is that within a sphere whose radius is about 0.4 of its atom's shortest bond.", "r²SCAN puts the magnetic metals Cr, Fe and Co too low in energy beside many of their compounds, so one that has been made can seem unstable, most of all where that element is among its competing phases.", "Plain r²SCAN's moments in the antiferromagnetic metals that we tested were about right where the measured ones are large, but 1 to 2 μB too high where those are about 2 μB or less. Plain r²SCAN also gives moments, small or large, to many metals that have no magnetic order."], "caution": "Some of these results are doubtful; see the notes after them.", "structure": {"cell": {"a": 3.867, "c": 11.703}, "sites": [["Cr", "2g", 0, 0, 0.3326], ["Co", "1a", 0, 0, 0], ["Pd", "1c", 0.5, 0.5, 0], ["Pd", "2e", 0, 0.5, 0.5], ["Pd", "2h", 0.5, 0.5, 0.3318], ["Pd", "4i", 0, 0.5, 0.1642]], "relaxed_in": "r²SCAN", "starting_structure": "a calculated one from the Alexandria database"}, "values": {"magnetic_order": "antiferromagnetic", "kind_of_order_is_decided_in_this_method": true, "net_moment_μB_per_formula_unit": 0.0, "site_moments_μB": {"Cr": [3.4, -3.4], "Co": [2.39, -2.39]}, "list_of_orders": [{"order": "the ground state's order (spins opposed in all of the Cr–Cr pairs at 3.86 Å, all at 3.90 Å and none of the Co–Cr pairs at 3.92 Å)", "energy_meV_per_magnetic_atom": -91}, {"order": "spins opposed in all of the Cr–Cr pairs at 3.86 Å, all at 3.90 Å and all of the Co–Cr pairs at 3.92 Å", "energy_meV_per_magnetic_atom": -44}, {"order": "spins opposed in all of the Cr–Cr pairs at 3.86 Å, none at 3.90 Å and none of the Co–Cr pairs at 3.92 Å", "energy_meV_per_magnetic_atom": -44}, {"order": "Co opposed to Cr (spins opposed in none of the Cr–Cr pairs at 3.86 Å, none at 3.90 Å and all of the Co–Cr pairs at 3.92 Å)", "energy_meV_per_magnetic_atom": -25}, {"order": "parallel spins", "energy_meV_per_magnetic_atom": 0}]}, "ground_state": {"method": "r²SCAN", "program": "dft", "energy_above_hull_meV_per_atom": 16}, "notes_on_the_results": {"notes": ["By their coarse meshes of k-points, the list's energies can be several meV off.", "Spins are opposed in all of the Co–Co pairs at 3.87 Å and in all of the Cr–Cr pairs at 3.87 Å.", "This is the lowest state found from 13 collinear starts. The list's distances and energies, per Cr or Co atom, are from rougher runs with fewer k-points, on the structure relaxed from parallel spins. With the two compared states relaxed and with the full k-points, this state lies 94 meV per Cr or Co atom below parallel spins. The list leaves out further states, from −11.7 up."]}}